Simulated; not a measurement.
{"formula": "LaRuRh2B", "space_group": "P4/mmm", "property": "electric field gradients and quadrupole couplings", "method": {"name": "r²SCAN", "program": "dft", "known_error": "In our tests on 74 crystals, 83 quadrupole couplings of various elements lay typically 10% from the measured ones, and within 25% four times in five, though small ones can be far off."}, "notes": ["The gradients are for atoms at rest. Vzz is the tensor's principal value of largest size. A coupling is the size of eQVzz/h, for the isotope's tabulated quadrupole moment Q (Stone, IAEA, INDC(NDS)-0833, 2021)."], "caution": "Some of these results are doubtful; see the notes after them.", "structure": {"cell": {"a": 4.246, "c": 4.278}, "sites": [["La", "1a", 0, 0, 0], ["Ru", "1c", 0.5, 0.5, 0], ["Rh", "2e", 0, 0.5, 0.5], ["B", "1d", 0.5, 0.5, 0.5]], "relaxed_in": "r²SCAN", "starting_structure": "a calculated one from the Alexandria database"}, "values": {"sites": {"La": {"Vzz_1e21_V_per_m2": -2.45, "asymmetry": 0.0, "isotope": "139La", "quadrupole_coupling_size_MHz": 12.2, "highest_NQR_line_MHz": 2.62}, "Ru": {"Vzz_1e21_V_per_m2": -9.52, "asymmetry": 0.0, "isotope": "101Ru", "quadrupole_coupling_size_MHz": 106, "highest_NQR_line_MHz": 31.8}, "Rh": {"Vzz_1e21_V_per_m2": -6.02, "asymmetry": 0.52}, "B": {"Vzz_1e21_V_per_m2": -0.21, "asymmetry": 0.0, "Vzz_axis": "along c (towards a neighbouring Ru)", "isotope": "11B", "quadrupole_coupling_size_MHz": 0.208, "highest_NQR_line_MHz": 0.104}}}, "ground_state": {"method": "r²SCAN", "program": "dft", "energy_above_hull_meV_per_atom": 104, "magnetic_order": "none"}, "notes_on_the_results": {"notes": ["By Löwdin's projections, B's p orbital along the axis of Vzz holds 0.87 electrons, and the two across it 0.86 each on average. These counts move charge from anions to cations, so they compare only between sites with like neighbours, and to about 0.03 electron. In our tests an imbalance of under 0.2 electron followed the gradient poorly.", "At La, Ru and Rh, a coarser mesh of k-points may change the gradient by up to a quarter, or by 0.04 × 10²¹ V/m² where it is small."]}, "run_times": {"this_property": ["r²SCAN single point with electric field gradients, 2 runs (5 atoms): 27 s (2,420 k-points) and 47 s (5,096 k-points) on 4 vCPUs (Intel Xeon).", "r²SCAN single point (5 atoms, 1,024 k-points): 16 s on 4 vCPUs (Intel Xeon).", "Together these used 6.0 vCPU-minutes."]}}